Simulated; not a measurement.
{"formula": "CdCO3", "space_group": "R-3c", "property": "band gap", "method": {"name": "HSE06, without phonons or spin–orbit coupling, but for the values that name the coupling", "program": "our DFT code"}, "notes": ["Coordinates of k are in the reciprocal axes of the conventional cell."], "values": {"band_gap_eV": 4.74, "gap_type": "indirect", "valence_top_at": "zone-boundary point k = (0, 0.5, 1)", "conduction_bottom_at": "Γ", "least_direct_gap_eV": 5.63, "least_direct_gap_at": "Γ", "band_gap_with_spin_orbit_eV": 4.74}, "structure": {"cell": {"a": 4.944, "c": 16.296}, "sites": [["Cd", "6b", 0, 0, 0], ["C", "6a", 0, 0, 0.25], ["O", "18e", 0.2601, 0, 0.25]], "relaxed_in": "r²SCAN", "starting_structure": "a measured one from the Crystallography Open Database"}, "ground_state": {"method": "r²SCAN", "program": "our DFT code", "energy_above_hull_meV_per_atom": 0, "band_gap_eV": 3.47, "magnetic_order": "none"}, "repeats": [{"of": "relaxation and ground state", "report": ["VASP relaxed CdCO₃ again in r²SCAN, from our DFT code's structure but with its own starting spins, with VASP's own PAW files and energies of the elements. Our DFT code's values are in brackets.", "It has space group R-3c, with a = 4.942 Å (4.944 Å), c = 16.292 Å (16.296 Å), and no atom shifted by more than 0.001 Å within the cell.", "Formation energy: −1.503 eV per atom (−1.507).", "Volume: 11.49 Å³ per atom (11.50).", "Gap in HSE06: 4.73 eV (4.74).", "Gap in r²SCAN: 3.45 eV (3.47).", "For the gap, VASP ran HSE06 on a coarse k-mesh. Its gap is corrected by the change in our DFT code's from that mesh to the ground state's, which is under 0.01 eV."], "run_times": {"this_calculation": ["The learned potential PET-OMat, finite-difference Hessian to precondition DFT's relaxation (10 atoms): 8 s on 4 vCPUs (Intel Xeon).", "Our DFT code, HSE06 single point with band energies (10 atoms, 25 k-points, bands at 2 k-points): 7 s on 16 vCPUs (AMD EPYC)."]}}, {"of": "a study of the band edges with spin–orbit coupling", "report": ["VASP calculated the crystal again in r²SCAN with spin–orbit coupling, self-consistently and with no atom moved. VASP's levels were taken at the k-points of our DFT code's edges. The bands without the coupling are our DFT code's.", "Band gap with the coupling: 3.44 eV, indirect, from the zone-boundary point k = (0, 0.5, 1) to Γ. Here k is in the reciprocal axes of the conventional cell.", "Without the coupling, neither edge is a threefold level that lies clear of the other bands, so no split-off energy is given.", "The crystal has an inversion, which with time reversal keeps every level twofold, so no band's spins are split."]}], "notes_on_the_results": {"notes": ["Spin–orbit coupling doesn't change the gap in r²SCAN on this structure, and so is taken not to change HSE06's."], "on_the_method": {"known_error": "In our tests on crystals other than halides to which it gave 4 to 6 eV, HSE06 missed 14 measured band gaps by 0.4 eV on average, nearly always too narrow, and 28 edges of absorption by as much, either way."}}, "run_times": {"this_property": ["Our DFT code, HSE06 single point (10 atoms, 4×4×4 k-mesh): 7 s on 16 vCPUs (AMD EPYC).", "Our DFT code, r²SCAN+SOC single point with band energies (10 atoms, 108 k-points, with a search for the band edges over many further k-points): 5 s on 16 vCPUs (AMD EPYC).", "Together these used 3.2 vCPU-minutes.", "Of these, the runs added for a study of the band edges with spin–orbit coupling (methods run: r²SCAN+SOC) used 80 vCPU-seconds.", "A calculation may also rest on runs that weren't added for it."]}}